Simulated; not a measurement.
{"formula": "Sc3Pt4In4", "space_group": "Immm", "property": "relaxed structure and formation energy", "method": {"name": "r²SCAN", "program": "our DFT code", "known_error": "On alloys and other crystals with few anions or none in our tests, it missed measured formation enthalpies by 0.05 eV per atom and volumes by 1.5% on average. Its competing phases and elements may have used any of our builds. Put on one zero, their energies agreed within 0.13 meV per atom in nine of ten, but about one magnetic run in fifty ended in another state."}, "notes": ["The values with spin–orbit coupling rest on a further run, with no atom moved. All the others leave it out. In our tests on six compounds, our DFT code and VASP differed by 0.01 eV per atom on average in the coupling's effect on the formation energy.", "The hull is built from a list of measured and predicted phases of these elements, in the same method. Most of those were relaxed by a learned potential and then loosely by DFT, which in a few left the potential's cell as it was.", "In our tests the cohesive energies of 22 transition metals missed by 0.4 eV per atom on average, and a compound carries its elements' errors in proportion.", "The states at the Fermi level are averaged over about 0.1 eV.", "A label such as Sc1 counts that element's sites, in the structure's order.", "The formation energy is relative to hcp Sc (ferromagnetic in r²SCAN, unlike the real metal; the moments lower that metal by about 40 meV per Sc atom), fcc Pt and tetragonal In.", "Our list of phases has no other structure of this formula, so none was compared."], "caution": "Some of these results are doubtful; see the notes after them.", "structure": {"cell": {"a": 3.418, "b": 7.863, "c": 16.162}, "sites": [["Sc", "2a", 0, 0, 0], ["Sc", "4j", 0.5, 0, 0.399], ["Pt", "4h", 0, 0.1979, 0.5], ["Pt", "4i", 0, 0, 0.2551], ["In", "8l", 0, 0.3071, 0.3385]], "relaxed_in": "r²SCAN", "before_relaxation": {"source": "a guess, made by putting other elements into a known structure and scaling its cell", "space_group": "Immm", "cell": {"a": 3.97, "b": 7.704, "c": 14.736}, "sites": [["Sc", "2a", 0, 0, 0], ["Sc", "4j", 0.5, 0, 0.3849], ["Pt", "4h", 0, 0.2096, 0.5], ["Pt", "4i", 0, 0, 0.2318], ["In", "8l", 0, 0.3046, 0.3267]]}}, "values": {"formation_energy_eV_per_atom": -0.896, "energy_above_hull_meV_per_atom": 73, "cohesive_energy_eV_per_atom": 4.93, "band_gap_eV": 0.0, "states_at_fermi_level_per_eV_per_atom": 0.34, "unenhanced_sommerfeld_coefficient_mJ_per_K2_per_mol_of_atoms": 0.8, "density_g_per_cm3": 10.51, "volume_Å3_per_atom": 19.74, "magnetic_order": "none", "formation_energy_with_spin_orbit_eV_per_atom": -0.877, "band_gap_with_spin_orbit_eV": 0.0, "states_at_fermi_level_with_spin_orbit_per_eV_per_atom": 0.32, "dimensions_of_bonding": 3, "is_polar": false, "nearest_neighbours_Å": {"Pt–In": 2.74, "Sc–Pt": 2.83}, "neighbours": {"Sc1": "4 Pt at 2.93 Å, 2 Sc at 3.42 Å and 8 In at 3.47 Å", "Sc2": "6 Pt (4 at 2.83 and 2 at 2.89 Å), 4 In at 3.12 Å and 3 Sc (1 at 3.27 and 2 at 3.42 Å)", "Pt1": "2 In at 2.75 Å, 6 Sc (4 at 2.83 and 2 at 2.93 Å) and 1 Pt at 3.11 Å", "Pt2": "6 In (4 at 2.74 and 2 at 2.77 Å) and 2 Sc at 2.89 Å", "In": "4 Pt (2 at 2.74, 1 at 2.75 and 1 at 2.77 Å), 5 In (1 at 3.03, 2 at 3.42 and 2 at 3.45 Å) and 4 Sc (2 at 3.12 and 2 at 3.47 Å)"}, "lowest_mixture_of_other_formulas": [{"formula": "ScPtIn", "space_group": "P-62m", "share_of_atoms": 0.682, "formation_energy_eV_per_atom": -1.027, "structure_is_from": "the Materials Project"}, {"formula": "ScPt2In", "space_group": "Pmma", "share_of_atoms": 0.182, "formation_energy_eV_per_atom": -1.022, "structure_is_from": "our own calculations"}, {"formula": "PtIn2", "space_group": "Fm-3m", "share_of_atoms": 0.136, "formation_energy_eV_per_atom": -0.608, "structure_is_from": "the Materials Project"}], "energy_above_that_mixture_meV_per_atom": 73}, "notes_on_the_results": {"notes": ["DFT reaches this structure both by itself and after a learned potential has taken the relaxation's first steps. No distortion of lower symmetry was looked for, except any that an order of spins or orbitals brings, so the crystal may be unstable against one.", "The crystal's relaxation moved far from the starting structure.", "No lower state came from starting with parallel spins."]}, "run_times": {"relaxation_and_ground_state": ["The learned potential PET-MAD, first guess at the structure, which DFT may not use (11 atoms): 12 s on 4 vCPUs (AMD EPYC).", "Our DFT code, r²SCAN single point, 6 runs (11 atoms): from 9 s (192 k-points, light settings) to 25 s (192 k-points, spin-polarised, light settings) on 4 vCPUs (AMD EPYC), summing to 1.8 min.", "Our DFT code, r²SCAN relaxation, 4 runs (11 atoms): from 16 s (192 k-points, 6 steps) to 25 s (64 k-points, spin-polarised, 7 steps) on 16 vCPUs, summing to 76 s.", "Our DFT code, r²SCAN relaxation (11 atoms, 64 k-points, 2 steps): 8 s on 4 vCPUs (AMD EPYC).", "Our DFT code, r²SCAN single point with band energies (11 atoms, 225 k-points, bands at 176 k-points): 16 s on 16 vCPUs (AMD EPYC).", "Our DFT code, r²SCAN single point with density of states (11 atoms, 80 k-points, 640-point k-mesh for the density of states): 13 s on 16 vCPUs (AMD EPYC).", "Our DFT code, r²SCAN+SOC single point with density of states (11 atoms, 80 k-points, 640-point k-mesh for the density of states): 30 s on 16 vCPUs (AMD EPYC).", "Together these used 44 vCPU-minutes."]}}